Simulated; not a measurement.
{"formula": "AgGaS2", "space_group": "I-42d", "property": "point defect", "of": {"defect": "interstitial Ga"}, "method": {"name": "HSE06 supercell at one k-point, with the atoms relaxed from where r²SCAN left them after a search in PBEsol, and corrected for its size, with r²SCAN's changes of energy in a larger supercell of 96 atoms", "program": "VASP 6.6.1, with our DFT code for the band gap and the permittivities, and pydefect 0.10.1 for the correction", "known_error": "This sort of defect wasn't checked systematically, but donors' levels deeper than 0.1 eV were 0.3 eV from measured ones on average, and anion vacancies' 0.5 eV; those tests had no larger supercell and no relaxation in the hybrid."}, "notes": ["Charges from +3 to +1 were calculated, in a supercell of 48 atoms whose images lie 10.5 Å apart. There, at one mean-value k-point, away from Γ, VASP relaxed 42 defect structures with PBEsol, and then, with r²SCAN, the best at each charge that the defect held. A relaxation stops, often at its first step in the second functional, once it is predicted to gain under 4 meV more in the first or 8 meV in the second, and that gain is counted. One that runs out of steps may have up to 50 meV left. The size correction (after Kumagai and Oba) uses a static permittivity of 9.0 to 9.1 by axis.", "Each charge's spin was chosen in PBEsol, at a k-point that splits degenerate levels, so a higher one may be the true one. Only its likeliest places were calculated, so a lower one may have been missed. Only the nearest neighbours are listed, so longer bonds may be left out.", "The remaining notes are on the crystal's structure and ground state.", "r²SCAN puts Cu's and Ag's filled d levels too high, so such a compound's gap is typically 0.6 to 1.1 eV too narrow, and can close."], "caution": "Some of these results are doubtful; see the notes after them.", "structure": {"cell": {"a": 5.756, "c": 10.392}, "sites": [["Ag", "4a", 0, 0, 0], ["Ga", "4b", 0, 0, 0.5], ["S", "8d", 0.2893, 0.25, 0.125]], "relaxed_in": "r²SCAN", "starting_structure": "a calculated one from the Materials Project"}, "values": {"host_band_gap_eV": 2.28, "stable_charges": null, "transition_levels": [{"charges": "+3/+1", "above_valence_band_eV": 0.92, "below_conduction_band_eV": 1.36}, {"charges": "+1/0", "above_valence_band_eV": null, "below_conduction_band_eV": null}]}, "ground_state": {"method": "r²SCAN", "program": "our DFT code", "energy_above_hull_meV_per_atom": 0, "magnetic_order": "none"}, "notes_on_the_results": {"notes": ["VASP then relaxed the perfect cell and five of the defect's structures in HSE06, on the same lattice. The perfect cell's atoms moved by up to 0.01 Å, which gained 0.01 eV, and the defect's structures were given the same moves beforehand. The valence-band top is the perfect cell's highest level, moved by r²SCAN's step from its k-point to the true top. The gap of 2.28 eV is HSE06's by our DFT code on r²SCAN's structure, plus the 0.03 eV by which relaxing widened it at the cell's k-point.", "The study in r²SCAN has these doubts. No charge more negative than +1 was calculated. The defect may rearrange again to take more carriers, so which of those are stable isn't known. The hybrid started only from its structures, so a level beside a charge of 0 isn't settled here either.", "With r²SCAN, VASP also relaxed the states that are stable or nearly so in a larger supercell, of 96 atoms whose images lie 13.2 Å apart, and corrected them likewise. That changed their energies by −0.12 eV at +3, −0.04 eV at +2 and −0.05 eV at +1. HSE06 wasn't run in that cell, and its energies at those charges are given the same changes.", "As the Fermi level rises through the gap, the defect's charge seems to go from +3 to +1, then 0. (+3/+1) lies 0.92 eV above the valence-band top and 1.36 eV below the conduction-band bottom. It takes more than one electron at once (negative U), and there the charge +2 lies 0.44 eV higher. (+1/0) is shallow: no supercell had that charge, and a hydrogen-like model with a calculated band mass of 0.19 free-electron masses binds it by roughly 0.032 eV. No negative state was found to be stable in the gap.", "Counting from the valence-band top, the study from r²SCAN's energies, in HSE06's gap of 2.25 eV on r²SCAN's structure, has (+3/+1) at 0.85 eV; (+1/0) shallow, about 0.032 eV from the conduction-band bottom by a hydrogen-like model. Not all of that study's levels are settled.", "At a charge of +3, it has 4 S at 2.35 Å, and one Ag atom has moved 3.9 Å away from it. At a charge of +1, it has 2 S at 2.50 to 2.63 Å, 2 Ag at 2.61 to 2.68 Å and 2 Ga at 2.90 to 2.95 Å, and one Ag atom has moved 1.2 Å away from it.", "The defect's own relaxation in HSE06 gained 0.02 eV at +3, 0.03 eV at +2 and 0.02 eV at +1.", "The following capture's numbers are only for information, and aren't settled, since one of its two states isn't counted as stable. At a charge of +2 the defect can capture a hole from the valence-band top, which frees 1.36 eV. Its luminescence isn't settled, since the runs of the two charges have the added atom or a neighbour in quite different places, which may be other forms, or only other sites of the same kind, so these numbers are only for information. The atoms then move, and give 1.68 eV to phonons, which is more than that, so it gives off no light. Of that relaxation, 0.15 eV is the correction for the cell's size, mostly for the ions' polarisation beyond it. The motion and its forces are only those within the cell. By the forces that set off that motion, the phonons' mean energy is 13 meV, and so the Huang–Rhys factor is 134. The two states' parabolas cross 0.01 eV up, which is the classical barrier to capture without light. Any error in HSE06's gap passes into these energies. This capture is at the level (+3/+2), 1.36 eV above the valence-band top and 0.92 eV below the conduction-band bottom. That isn't among the levels above, since the state at a charge of +2 misses being stable by 0.44 eV where it comes nearest. In that state, with one unpaired electron and 37% of the atoms' spin on one Ga, it has 2 S at 2.36 Å and 2 Ag at 2.56 to 2.69 Å, and one Ag atom has moved 1.5 Å away from it.", "No run was made at a charge of 0, so a deeper state there isn't ruled out. No run was made at a negative charge, since the search stops where PBEsol shows no level of the defect's own for more electrons, so such a state isn't ruled out. At charges of +3 and +1, eight of the structures began with this Ga exchanged with a nearby Ag. Low-lying results were relaxed at neighbouring charges too. The promising ones were relaxed with r²SCAN too, and were to count only where they lay over 0.05 eV below the best other structure. In VASP's runs with r²SCAN, in the first supercell, those led to a lower structure than the rest of the search did, by 0.57 eV at +3 and 0.12 eV at +2. At +2 and +1 the hybrid was run both on the best of those structures and on the best other one, and took the lower by its own energies. At +3 this Ga has taken the place of one Ag, and lies 0.03 Å from that site. So the defect is there really Ga on Ag's site, with an interstitial Ag 3.96 Å away. At +3 that Ag has 4 S at 2.54 to 2.83 Å, 2 Ag at 2.70 to 2.83 Å and 1 Ga at 2.87 Å. At +2 this Ga shares a site with one Ag, 2.54 Å away. No barrier between the forms was calculated, so a higher one may persist, with other levels. Not every stable charge has that form, and a level between two forms holds only in equilibrium, since the atoms have to change places. At +2 two structures with this Ga sharing Ag's site are about equally low, so which of them the defect takes is uncertain. At +1 two structures with this Ga sharing Ag's site are about equally low, so which of them the defect takes is uncertain. Once this Ga has the site of one Ag, and that atom lies about 4.3 Å away or more, the two are taken as separate defects, and aren't counted here. Those may together cost less.", "The remaining notes are on the crystal's structure and ground state.", "The crystal's relaxation began in space group Cc with 8 atoms in the primitive cell, and ended within 0.03 Å of the higher symmetry of space group I-42d."]}, "run_times": {"this_property": ["Our DFT code, r²SCAN single point, 2 runs (8 atoms): 5 s (60 k-points) and 11 s (245 k-points) on 4 vCPUs (AMD EPYC).", "Our DFT code, HSE06 single point with band energies (8 atoms, 60 k-points, bands at 5 k-points): 75 s on 16 vCPUs (AMD EPYC).", "Our DFT code, r²SCAN single point with band energies (8 atoms, 5×5×5 k-mesh, bands at 4 k-points): 12 s on 4 vCPUs (AMD EPYC).", "Our DFT code, r²SCAN DFPT Γ-point phonons, permittivity and Born charges with their ground state (8 atoms, 100 k-points, further k-points of its own for the field's response): 51 s on 16 vCPUs (AMD EPYC).", "pydefect, finite-size charge corrections, 58 runs: 1 to 6 s each on 4 vCPUs, summing to 2.6 min.", "Its runs, timed or not, include those on the perfect crystal, and the semilocal search for the defect's structures."]}}